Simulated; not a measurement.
{"formula": "K2PtCl6", "space_group": "Fm-3m", "property": "point defect", "of": {"defect": "S on Cl's site"}, "method": {"name": "r²SCAN+rVV10 supercell at one k-point, searched from several starting structures in PBEsol, corrected for its size, and set against HSE06's band edges", "program": "VASP 6.6.1, with our DFT code for the band edges and the permittivity, and pydefect 0.10.1 for the correction", "known_error": "Twenty-four acceptors' levels were 0.26 eV from measured ones on average, and mostly too deep; formation energies were 0.5 eV off for Schottky and Frenkel pairs, nearly all in halides, and a like calculation of neutral oxygen vacancies was 0.8 eV off."}, "notes": ["Charges from +3 to −1 were calculated, in a supercell of 54 atoms whose images lie 11.8 Å apart. There, at one mean-value k-point, away from Γ, VASP relaxed 19 defect structures with PBEsol, and then, with r²SCAN+rVV10, the best at each charge that the defect held. A relaxation stops, often at its first step in the second functional, once it is predicted to gain under 4 meV more in the first or 8 meV in the second, and that gain is counted. One that runs out of steps may have up to 50 meV left. The size correction (after Kumagai and Oba) uses a static permittivity of 6.7.", "The remaining notes are on the crystal's structure and ground state.", "In our tests on compounds of Rh, Ir, Pd, Pt or Au with oxygen or a halogen, the gap in r²SCAN+rVV10 was typically 30 to 50% narrower than HSE06's, which may itself be too wide.", "With spin–orbit coupling a gap in r²SCAN+rVV10 is usually too narrow, so it needn't be nearer the real one than the gap without."], "caution": "Some of these results are doubtful; see the notes after them.", "structure": {"cell": {"a": 9.661}, "sites": [["K", "8c", 0.25, 0.25, 0.25], ["Pt", "4a", 0, 0, 0], ["Cl", "24e", 0.2407, 0, 0]], "relaxed_in": "r²SCAN+rVV10", "starting_structure": "a measured one from the Crystallography Open Database"}, "values": {"host_band_gap_eV": 3.07, "stable_charges": [1, 0, -1], "transition_levels": [{"charges": "+1/0", "above_valence_band_eV": 1.17, "below_conduction_band_eV": 1.9}, {"charges": "0/-1", "above_valence_band_eV": 2.73, "below_conduction_band_eV": 0.34}], "formation_energy_with_fermi_level_at_valence_band_top_eV": {"+3": 1.73, "+1": 1.07, "0": 2.24, "-1": 4.97}, "formation_energy_with_fermi_level_in_mid_gap_eV": 2.24, "growth_for_these_energies": {"chemical_potentials_from_elements_at_0_K_eV": {"S": -1.03, "Cl": -1.13}, "in_equilibrium_with": ["elemental Pt", "solid KCl from the Materials Project", "solid PtS from the Materials Project"]}, "unpaired_electrons": {"+1": 2, "0": 1, "-1": 0}, "capture_of_a_carrier": {"charge_before": -1, "captures": "hole", "zero_phonon_line_eV": 2.73, "relaxation_energy_eV": 0.54, "mean_phonon_energy_meV": 20, "huang_rhys_factor": 26.2, "classical_barrier_to_nonradiative_capture_eV": 2.24, "emission_peak_if_radiative_eV": 2.19, "emission_width_at_300_K_eV": 0.4}}, "ground_state": {"method": "r²SCAN+rVV10", "program": "our DFT code", "energy_above_hull_meV_per_atom": 0, "magnetic_order": "none"}, "notes_on_the_results": {"notes": ["Aligned by the mean electrostatic potential, HSE06's valence-band top lies 0.73 eV below r²SCAN+rVV10's, and its conduction-band bottom 0.40 eV above r²SCAN+rVV10's, whose gap is 1.93 eV with the supercell's settings. These values leave out spin–orbit coupling, which narrows the ground state's gap by 0.13 eV. Unless it is said below, a deep level stays put while those edges move, so its depth changes by that edge's shift.", "At a charge of −1, it has 1 Pt at 2.33 Å and 4 K at 3.25 Å, where Cl had 1 Pt at 2.33 Å and 4 K at 3.42 Å. At a charge of 0, with one unpaired electron and 78% of the atoms' spin on one S, it has 1 Pt at 2.27 Å, where Cl had 1 Pt at 2.33 Å. At a charge of +1, with two unpaired electrons and 63% of the atoms' spin on one S, it has 1 Pt at 2.22 Å, where Cl had 1 Pt at 2.33 Å, and lies 0.3 Å off the site.", "At a charge of +3 it or the atoms near it can rearrange, but the best such structure that was found misses being stable by 0.65 eV where it comes nearest: it has 1 Pt at 2.20 Å and 2 Cl at 2.55 Å, where Cl had 1 Pt at 2.33 Å, and lies 1.0 Å off the site, and one Pt atom has moved 1.1 Å towards the defect's site.", "By these energies the crystal can't form from Cl₂ at 1000 K and 1 bar (−1.20 eV for Cl), so the growth that needs the least of that gas is taken, whether or not it is the best.", "At a charge of −1 the defect can capture a hole from the valence-band top, which frees 2.73 eV. The atoms then move, by 5.6 amu^½ Å in mass-weighted distance, and give 0.54 eV to phonons, so the emission peaks at 2.19 eV. Of that relaxation, 0.26 eV is the correction for the cell's size, mostly for the ions' polarisation beyond it. The motion and its forces are only those within the cell. By the forces that set off that motion, the phonons' mean energy is 20 meV, and so the Huang–Rhys factor is 26. That makes the band 0.25 eV wide at half its height in the cold, and 0.40 eV at 300 K. The two states' parabolas cross 2.2 eV up, which is the classical barrier to capture without light. Any error in HSE06's gap passes into these energies. Stiff modes rule the phonons' mean energy, so the Huang–Rhys factor is a lower bound. The hole is taken from its band's edge, though by this method it first traps itself in this crystal, by perhaps 0.23 eV, which would lower the zero-phonon line by as much. In our tests in GaN, this method's emission peaks were 0.15 to 0.9 eV too low.", "The size correction reaches 2.0 eV, so the energy at a charge of +3 is less sure. The level (0/−1) lies inside r²SCAN's own conduction band, and would leave the gap if it moved with that edge to HSE06's. By this method, the last electron at a charge of −1 is bound hardly more deeply, if at all, than one that traps itself in the perfect crystal, which gains 0.26 eV with its self-interaction avoided. So it may belong or pass to the host, and that charge may not be stable. Each charge's spin was chosen at a k-point that splits degenerate levels, and in PBEsol unless another came close there, so a higher one may be the true one. Only the nearest neighbours are listed, so longer bonds may be left out. In such a compound of Pt, HSE06's gap may be too wide as well as too narrow, and the levels' depths err with it. The edges' error also passes into the formation energies of charged states, and of those with a shallow or localised carrier.", "The remaining notes are on the crystal's structure and ground state.", "An estimate puts this formula's other structure higher. It rests on a stored DFT result in our DFT code's r²SCAN, shifted by a fit to the scale of our DFT code's r²SCAN+rVV10. Only the shift depends on a structure that a learned potential relaxed."]}, "run_times": {"this_property": ["Our DFT code, r²SCAN single point, 2 runs (9 atoms): 4 s (4×4×4 k-mesh) and 6 s (6×6×6 k-mesh) on 4 vCPUs (AMD EPYC).", "Our DFT code, r²SCAN single point with band energies, 2 runs (9 atoms, 4×4×4 k-mesh): 5 s (bands at 20 k-points) and 6 s (bands at 3 k-points) on 4 vCPUs (AMD EPYC).", "Our DFT code, HSE06 single point (9 atoms, 4×4×4 k-mesh): 14 s on 16 vCPUs (Intel Xeon).", "Our DFT code, r²SCAN single point with band energies (9 atoms, 5×5×5 k-mesh, bands at 4 k-points): 5 s on 4 vCPUs (Intel Xeon).", "Our DFT code, r²SCAN DFPT Γ-point phonons, permittivity and Born charges with their ground state (9 atoms, 4×4×4 k-mesh, further k-points of its own for the field's response): 19 s on 16 vCPUs (Intel Xeon).", "pydefect, finite-size charge corrections, 22 runs: 2 to 4 s each on 4 vCPUs, summing to 57 s.", "Its runs, timed or not, include those on the perfect crystal, and any on an element, but not those behind its hull of competing phases."]}}